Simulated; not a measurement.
{"formula": "Gd6NiTe2", "space_group": "P-62m", "property": "plasma frequency and Fermi velocity", "method": {"name": "r²SCAN+rVV10", "program": "The DFT code and BoltzTraP2 26.3.1", "known_error": "In our tests on 28 metals, its plasma frequencies missed the measured ones by 13% in the median and were mostly too high, most of all in the magnets Fe and FeSn, at 1.7 and 2.6 times the measured."}, "notes": ["BoltzTraP2 interpolated the bands from 90 irreducible k-points. The sums over the Fermi surface are at 300 K, without spin–orbit coupling. The plasma frequency is Drude's, unscreened. All electrons are taken to have one mean free path λ, which isn't calculated. Correlations that make electrons heavier are left out.", "These are the figures of the magnetic order that is given, and can change much with that order."], "caution": "The crystal's structure or ground state is in some doubt; see the notes after the results.", "structure": {"cell": {"a": 8.378, "c": 3.992}, "sites": [["Gd", "3f", 0.4085, 0, 0], ["Gd", "3g", 0.7637, 0, 0.5], ["Ni", "1a", 0, 0, 0], ["Te", "2d", "1/3", "2/3", 0.5]], "relaxed_in": "r²SCAN+rVV10", "starting_structure": "a calculated one from the Open Quantum Materials Database"}, "values": {"plasma_frequency_eV": 2.25, "rms_fermi_velocity_1e5_m_per_s": 2.86, "resistivity_times_mean_free_path_1e-16_ohm_m2": 30.8, "lowest_plasma_frequency_eV": 1.12, "highest_plasma_frequency_eV": 3.56, "resistivity_times_mean_free_path_along_best_axis_1e-16_ohm_m2": 13.1, "resistivity_times_mean_free_path_along_worst_axis_1e-16_ohm_m2": 94.1, "spin_polarisation_of_current_percent": 52}, "ground_state": {"method": "r²SCAN+rVV10", "program": "dft", "energy_above_hull_meV_per_atom": 0, "magnetic_order": "ferromagnetic"}, "notes_on_the_results": {"notes": ["The plasma frequency is 1.12 eV in the ab plane and 3.56 along c, with a root mean square of 2.25.", "The resistivity times λ is 94.1 × 10⁻¹⁶ Ω m² in the ab plane and 13.1 along c, with a harmonic mean of 30.8.", "The mean plasma frequency is 1.96 eV for the majority spin and 1.10 eV for the minority spin, which add in squares. In these sums the two spins have 0.31 and 0.32 states per eV and atom, with root-mean-square velocities of 3.56 and 1.96 × 10⁵ m/s. With one relaxation time, the current's spin polarisation is 52%, in favour of the majority spin.", "The remaining notes are on the crystal's structure and ground state.", "r²SCAN+rVV10 can choose the wrong magnetic order in a metal."]}, "run_times": {"this_property": ["r²SCAN+rVV10 single point with band energies, 4 runs (9 atoms, 432 k-points, spin-polarised): from 43 s (bands at 49 k-points) to 67 s (bands at 160 k-points) on 16 vCPUs (AMD EPYC), summing to 3.8 min.", "BoltzTraP2, band interpolation and Boltzmann transport, 2 runs (9 atoms, 15 bands): 7 s (49 irreducible k-points) and 8 s (90 irreducible k-points) on 4 vCPUs (AMD EPYC).", "Together these used 62 vCPU-minutes."]}}